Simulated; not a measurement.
{"formula": "Ba4Rh2AgZn", "space_group": "P-6m2", "property": "optical response and colour of a metal", "method": {"name": "r²SCAN+rVV10", "program": "dft", "known_error": "In our tests on 21 metals, its reflectance near 633 nm missed the measured one by 4 percentage points in the median, but by 19 to 28 in copper, TiN and AuAl₂, and in an earlier test by 38 in VN."}, "notes": ["The spectrum is that of independent particles, without local fields or spin–orbit coupling. The free electrons' damping isn't calculated, but taken as 0.1 eV. The transitions between bands are smeared by 0.1 eV, and their lifetimes, which would smooth peaks and dips, are left out.", "A reflectance is a flat surface's at normal incidence, and the colour is that of its mirror reflection in daylight. They and ε are means over polarisations. The film is free-standing and has that mean ε, and the sunlight is AM1.5G. The sphere is far smaller than the wavelength, and a value for a range is a mean over photon energy. The dip is the lowest clear local minimum from 390 to 750 nm, and its place is only rough.", "Local fields would change ε most for light polarised perpendicular to its layers.", "The lowest plasmon is taken as the first energy at which ε₁ rises through zero with an ε₂ under 2, or under 5 if that zero is sharp. The strongest peak of energy loss can lie far higher."], "structure": {"cell": {"a": 4.527, "c": 16.816}, "sites": [["Ba", "2g", 0, 0, 0.3779], ["Ba", "2h", "1/3", "2/3", 0.1217], ["Rh", "1e", "2/3", "1/3", 0], ["Rh", "1f", "2/3", "1/3", 0.5], ["Ag", "1a", 0, 0, 0], ["Zn", "1d", "1/3", "2/3", 0.5]], "relaxed_in": "r²SCAN+rVV10", "starting_structure": "a calculated one from the Open Quantum Materials Database"}, "values": {"unscreened_plasma_energy_of_free_electrons_eV": 2.24, "least_unscreened_plasma_energy_over_polarisations_eV": 2.18, "polarisation_of_plasmon_and_onset": "none, as they are those of the mean ε", "lowest_plasmon_eV": 4.74, "interband_onset_eV": null, "width_of_clear_window_above_plasmon_eV": 0.0, "reflectance_percent": {"450 nm": 48, "550 nm": 46, "633 nm": 45, "650 nm": 44}, "permittivity_at_633_nm": {"ε1": 1.6, "ε2": 14}, "dip_in_reflectance": {"wavelength_nm": 400, "reflectance_percent": 45}, "interband_ε2": {"0.5 eV": 47, "0.75 eV": 33, "1 eV": 21, "1.25 eV": 12, "1.5 eV": 10, "2 eV": 13, "3 eV": 6.7, "5 eV": 2.3}, "colour_CIELAB": {"L*": 74, "a*": -3, "b*": -2, "C*": 3}, "sunlight_absorbed_by_an_opaque_piece_percent": 51, "daylight_through_a_10_nm_film_percent": 33, "width_of_hyperbolic_range_eV": 0.0, "absorption_of_a_small_sphere_in_water_um2_per_um3": {"400 to 700 nm": 23, "700 to 1350 nm": 10}, "mean_interband_ε2_from_800_to_2500_nm": 24}, "ground_state": {"method": "r²SCAN+rVV10", "program": "dft", "energy_above_hull_meV_per_atom": 52, "magnetic_order": "none"}, "notes_on_the_results": {"notes": ["The free electrons' plasma energy is 2.24 eV (2.2 across c and 2.4 along c). The mean ε₁ first rises through zero at 0.37 eV, but with an ε₂ of 49 that is too damped to count as a plasmon. The lowest zero that is sharp, or has little loss, is the plasmon at 4.74 eV. By axis, the lowest plasmons are: 4.95 eV (a zero at 0.32 eV is too damped) across c and 6.02 eV (a zero at 1.43 eV is too damped) along c.", "Up to 8 eV, the mean ε₂ of the transitions between bands has local peaks of 13 at 2.0 eV and 3.2 at 5.4 eV. It is already over 1 at 0.3 eV, the lowest energy that is looked at, so no onset is given. It is over 1 at the plasmon, so no clear window, in which it would stay under 1, opens there.", "At 633 nm, by axis, ε is 0.81 + 15i across c and 3.2 + 9.8i along c. Depending on the polarisation, it reflects 49% across c and 37% along c, a contrast of 12 points.", "Between 0.5 and 5 eV, a small sphere of it in water absorbs with its most prominent peak at 4.24 eV, where its cross-section for each volume is 134 μm² per μm³ and ε is −2.2 + 2.1i for the polarisation that absorbs most. The sphere's plasmon needs ε₁ near −3.5 and a small ε₂.", "From 6.27 eV to 7.36 eV, ε₁ is negative for one polarisation and positive for another, and that is the widest of several such stretches. But to count as hyperbolic it has to be larger in size than ε₂ in both, and no such range is 0.05 eV wide. Within that stretch it comes nearest at 6.80 eV, where ε is 0.36 + 1.9i across c and −0.61 + 2.1i along c."]}, "run_times": {"this_property": ["r²SCAN+rVV10 single point with independent-particle optics (8 atoms, 300 k-points, 162 bands, k·p interpolation between the k-points): 2.2 min on 4 vCPUs (AMD EPYC)."]}}